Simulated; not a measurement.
{"material": "amorphous Al₀.₅Ta₀.₅O₁.₇₁N₀.₁₉ on monolayer MoSe₂", "family": "amorphous insulators on monolayer channels", "design": {"channel": "MoSe2", "host": "Ta", "guest": "Al", "share": 0.5, "nitrogen": 0.1}, "what": "one cell of amorphous Al₀.₅Ta₀.₅O₁.₇₁N₀.₁₉", "formula": "Al19Ta19N8O64", "method": "Quenched from the melt with the learned potential PET-MAD, which also gave the vibrations, and relaxed with its cell in r²SCAN (our DFT code). The gap with vibrations is from one snapshot, so its difference from the gap at rest is noisy. A gap is at Γ. It passes over one filled level for every 20 anions, and up to as many empty ones that are spread over fewer than ten atoms. The optical permittivity is from r²SCAN in VASP.", "check_against_measurements": {"summary": "This method failed its check, against 20 barriers for holes by photoemission on MoS₂ and WS₂ of one or more layers. A change of insulator was 1.31 eV off (root mean square), where 0.5 was allowed and predicting no change gives 1.28. The values were 1.0 eV off, and the worst, one each of TiO₂ and ZnO, 2.5 eV. Three changes of channel on silica were 0.95 eV off, against 0.57. Six conduction edges by internal photoemission were from 0.4 eV too low to 1.4 eV too high. These figures are from before hydrogen was tethered to the anions in the melt. The channel's gap, which the barrier for electrons subtracts, is unchecked, as are the density, the permittivity and the bonds.", "properties": {}}, "caveats": ["By our own rule, a cell is partly crystallised if its cations' strongest Bragg peak is over half a perfect crystal's. Glassy ones have 0.15 to 0.4 of it, and some lie between.", "The hybrid's gaps of these glasses can miss those of real films by about 2 eV either way. Silica's is 9.9 eV against a measured 8.9 (Afanas'ev and Stesmans, 2000)."], "quench_ps": 13.8, "partly_crystallised": false, "density_g_cm3": 5.754, "optical_permittivity_zz": 3.579, "gap_ev": {"r2scan": 3.678, "hse06": 4.506, "dielectric_dependent_pbe0": 5.536, "dielectric_dependent_pbe0_with_vibrations": 5.417}, "cations": {"Al": {"anions_around": 4.105, "median_bond_angstrom": 1.778}, "Ta": {"anions_around": 5.421, "median_bond_angstrom": 1.974}}, "largest_force_left_ev_angstrom": 0.023, "structure_from_learned_potential": {"lattice_angstrom": [[11.394, 0.0, 0.0], [0.0, 11.394, 0.0], [0.0, 0.0, 11.394]], "sites_fractional": [["Al", 0.5369, 0.9639, 0.0048], ["O", 0.232, 0.1241, 0.4699], ["O", 0.5886, 0.0573, 0.1324], ["Ta", 0.8243, 0.7451, 0.1764], ["O", 0.7951, 0.5868, 0.5316], ["Ta", 0.8098, 0.2576, 0.3867], ["O", 0.7111, 0.3886, 0.3951], ["O", 0.0123, 0.5473, 0.43], ["O", 0.7031, 0.4158, 0.6514], ["O", 0.8313, 0.9675, 0.4687], ["O", 0.2915, 0.748, 0.1534], ["O", 0.5183, 0.3625, 0.2522], ["O", 0.3131, 0.4693, 0.3006], ["Ta", 0.8376, 0.0381, 0.6164], ["O", 0.0596, 0.3124, 0.0433], ["Al", 0.6708, 0.4964, 0.5149], ["O", 0.7105, 0.732, 0.7898], ["Ta", 0.4124, 0.1807, 0.8524], ["O", 0.2182, 0.432, 0.935], ["O", 0.8708, 0.2978, 0.9116], ["Ta", 0.3711, 0.4763, 0.9187], ["O", 0.5425, 0.8588, 0.2503], ["O", 0.2176, 0.8426, 0.5391], ["Ta", 0.5589, 0.6617, 0.031], ["O", 0.7813, 0.9656, 0.7819], ["Al", 0.3553, 0.1556, 0.5537], ["N", 0.735, 0.7164, 0.0317], ["Al", 0.186, 0.0386, 0.0024], ["O", 0.4191, 0.2725, 0.4696], ["Ta", 0.7904, 0.8287, 0.8952], ["O", 0.2215, 0.0007, 0.7301], ["N", 0.535, 0.6235, 0.2026], ["O", 0.3803, 0.2092, 0.6976], ["Ta", 0.0819, 0.0855, 0.7399], ["Ta", 0.3554, 0.6166, 0.2234], ["O", 0.0023, 0.7149, 0.6118], ["Al", 0.2105, 0.6173, 0.7084], ["Al", 0.3161, 0.9043, 0.6508], ["O", 0.3921, 0.9772, 0.0832], ["O", 0.1686, 0.7472, 0.7723], ["O", 0.9216, 0.5064, 0.0148], ["O", 0.1994, 0.8834, 0.9729], ["Al", 0.0459, 0.6738, 0.3413], ["N", 0.393, 0.5622, 0.0541], ["O", 0.7085, 0.9462, 0.9953], ["Ta", 0.0922, 0.4001, 0.3499], ["Al", 0.4334, 0.6559, 0.6697], ["O", 0.5372, 0.0478, 0.3886], ["O", 0.1559, 0.3721, 0.4983], ["O", 0.9128, 0.1613, 0.7294], ["Al", 0.2778, 0.7207, 0.4604], ["Al", 0.6214, 0.4767, 0.2558], ["O", 0.3043, 0.6281, 0.5802], ["Al", 0.9741, 0.2046, 0.9846], ["O", 0.3037, 0.9642, 0.3092], ["N", 0.8452, 0.9114, 0.2123], ["Al", 0.796, 0.4219, 0.0049], ["O", 0.8582, 0.5706, 0.7548], ["N", 0.4884, 0.8023, 0.9881], ["O", 0.6545, 0.0201, 0.6205], ["O", 0.3491, 0.5726, 0.7802], ["Ta", 0.576, 0.7309, 0.3537], ["Ta", 0.08, 0.4813, 0.0407], ["O", 0.155, 0.0726, 0.1447], ["O", 0.1039, 0.5101, 0.6857], ["O", 0.1052, 0.4931, 0.2031], ["O", 0.0365, 0.0457, 0.3484], ["O", 0.7116, 0.4505, 0.1299], ["Ta", 0.6866, 0.5619, 0.7639], ["Al", 0.1062, 0.7669, 0.9091], ["N", 0.9988, 0.975, 0.6327], ["O", 0.9697, 0.6845, 0.2069], ["O", 0.9349, 0.3793, 0.6385], ["O", 0.4114, 0.0092, 0.5793], ["O", 0.8675, 0.1268, 0.0633], ["Ta", 0.759, 0.0419, 0.1433], ["O", 0.5693, 0.5846, 0.6387], ["Al", 0.3353, 0.8392, 0.041], ["Al", 0.0611, 0.8455, 0.5565], ["O", 0.9506, 0.8131, 0.9113], ["Al", 0.5498, 0.9693, 0.5211], ["N", 0.9542, 0.313, 0.3405], ["Al", 0.0922, 0.3637, 0.6353], ["O", 0.4209, 0.8033, 0.6914], ["O", 0.7418, 0.7041, 0.3079], ["O", 0.1976, 0.2726, 0.2908], ["O", 0.6907, 0.1995, 0.7614], ["Ta", 0.381, 0.3132, 0.3182], ["O", 0.0567, 0.0875, 0.9115], ["O", 0.4059, 0.7067, 0.3747], ["Ta", 0.4533, 0.009, 0.2528], ["O", 0.0097, 0.8145, 0.4072], ["O", 0.8122, 0.1909, 0.5371], ["O", 0.5832, 0.8229, 0.488], ["N", 0.5224, 0.0541, 0.8705], ["Ta", 0.8084, 0.3086, 0.749], ["O", 0.2815, 0.136, 0.9312], ["O", 0.7224, 0.4268, 0.8649], ["Al", 0.9297, 0.9371, 0.3532], ["O", 0.1342, 0.2333, 0.7002], ["O", 0.7593, 0.1452, 0.2769], ["Al", 0.6454, 0.0522, 0.7727], ["O", 0.3793, 0.165, 0.2401], ["O", 0.1186, 0.6357, 0.9862], ["O", 0.5616, 0.572, 0.8827], ["Ta", 0.9381, 0.5674, 0.6073], ["O", 0.5892, 0.5582, 0.3997], ["O", 0.4561, 0.3302, 0.9135], ["Ta", 0.1874, 0.0947, 0.3088], ["O", 0.1972, 0.6682, 0.3436]]}, "structure_after_r2scan": {"lattice_angstrom": [[11.325, 0.083, 0.242], [0.083, 11.457, -0.148], [0.242, -0.148, 11.321]], "sites_fractional": [["Al", 0.5367, 0.9591, 0.0059], ["O", 0.2294, 0.1288, 0.4754], ["O", 0.5886, 0.0554, 0.1333], ["Ta", 0.8373, 0.7465, 0.1585], ["O", 0.7809, 0.5828, 0.5641], ["Ta", 0.8115, 0.2481, 0.3972], ["O", 0.7077, 0.3694, 0.4178], ["O", 0.0002, 0.5533, 0.4286], ["O", 0.6953, 0.4081, 0.6545], ["O", 0.8322, 0.9736, 0.4672], ["O", 0.288, 0.7483, 0.1591], ["O", 0.5232, 0.3602, 0.2552], ["O", 0.3144, 0.4686, 0.3037], ["Ta", 0.8406, 0.0384, 0.6196], ["O", 0.0534, 0.3159, 0.0402], ["Al", 0.663, 0.4914, 0.5155], ["O", 0.6932, 0.7387, 0.7813], ["Ta", 0.4141, 0.1781, 0.8558], ["O", 0.2238, 0.427, 0.9281], ["O", 0.8677, 0.3014, 0.9103], ["Ta", 0.3787, 0.4749, 0.9136], ["O", 0.5431, 0.8558, 0.2479], ["O", 0.22, 0.8408, 0.5379], ["Ta", 0.561, 0.659, 0.0236], ["O", 0.7837, 0.961, 0.778], ["Al", 0.3551, 0.1549, 0.5553], ["N", 0.7333, 0.7107, 0.0213], ["Al", 0.1818, 0.0394, 0.0021], ["O", 0.4148, 0.2754, 0.4736], ["Ta", 0.7879, 0.8202, 0.8886], ["O", 0.2221, 0.001, 0.732], ["N", 0.5306, 0.6236, 0.196], ["O", 0.3841, 0.2038, 0.7007], ["Ta", 0.0835, 0.0901, 0.7384], ["Ta", 0.3497, 0.6149, 0.2233], ["O", 0.0016, 0.7202, 0.6057], ["Al", 0.2075, 0.6182, 0.7149], ["Al", 0.3166, 0.9033, 0.6479], ["O", 0.3931, 0.9734, 0.0892], ["O", 0.1601, 0.7504, 0.7727], ["O", 0.927, 0.5154, 0.0145], ["O", 0.1987, 0.8831, 0.9781], ["Al", 0.0449, 0.6749, 0.3393], ["N", 0.3908, 0.5533, 0.0561], ["O", 0.7078, 0.938, 0.9928], ["Ta", 0.0891, 0.4026, 0.35], ["Al", 0.43, 0.652, 0.6687], ["O", 0.5418, 0.0467, 0.389], ["O", 0.1489, 0.3801, 0.4983], ["O", 0.9147, 0.1602, 0.7348], ["Al", 0.2789, 0.7133, 0.4645], ["Al", 0.6122, 0.4826, 0.2384], ["O", 0.3012, 0.6224, 0.582], ["Al", 0.9684, 0.2086, 0.9809], ["O", 0.3021, 0.9655, 0.3136], ["N", 0.8522, 0.9107, 0.2044], ["Al", 0.8038, 0.4305, 0.9953], ["O", 0.8634, 0.5959, 0.7635], ["N", 0.4872, 0.7972, 0.9878], ["O", 0.654, 0.0205, 0.6219], ["O", 0.3441, 0.5757, 0.7823], ["Ta", 0.5796, 0.7293, 0.3477], ["Ta", 0.0856, 0.4816, 0.0379], ["O", 0.1569, 0.0728, 0.1487], ["O", 0.0989, 0.515, 0.6895], ["O", 0.1104, 0.4933, 0.2018], ["O", 0.0342, 0.0511, 0.3524], ["O", 0.7104, 0.4543, 0.1183], ["Ta", 0.6917, 0.5677, 0.75], ["Al", 0.1052, 0.7682, 0.9159], ["N", 0.0035, 0.9793, 0.6293], ["O", 0.9794, 0.6868, 0.2017], ["O", 0.9325, 0.3862, 0.6464], ["O", 0.4099, 0.0069, 0.5753], ["O", 0.8619, 0.1267, 0.0563], ["Ta", 0.7596, 0.0409, 0.1432], ["O", 0.5626, 0.5769, 0.6285], ["Al", 0.3328, 0.8385, 0.0471], ["Al", 0.063, 0.8485, 0.5511], ["O", 0.9474, 0.8105, 0.9264], ["Al", 0.5545, 0.9695, 0.5202], ["N", 0.9526, 0.3153, 0.3461], ["Al", 0.0895, 0.3663, 0.6396], ["O", 0.4183, 0.7999, 0.6856], ["O", 0.7465, 0.7088, 0.2876], ["O", 0.1983, 0.274, 0.2919], ["O", 0.6871, 0.1956, 0.7728], ["Ta", 0.3817, 0.3132, 0.3219], ["O", 0.0573, 0.0892, 0.9121], ["O", 0.4095, 0.7004, 0.3767], ["Ta", 0.4552, 0.0064, 0.2562], ["O", 0.0119, 0.8186, 0.4025], ["O", 0.8164, 0.1965, 0.5545], ["O", 0.5895, 0.823, 0.482], ["N", 0.519, 0.0471, 0.8737], ["Ta", 0.8017, 0.306, 0.7464], ["O", 0.2814, 0.1368, 0.938], ["O", 0.7355, 0.4419, 0.856], ["Al", 0.9321, 0.9392, 0.3475], ["O", 0.1353, 0.239, 0.7033], ["O", 0.7638, 0.1384, 0.2807], ["Al", 0.6458, 0.048, 0.7758], ["O", 0.3813, 0.1627, 0.2459], ["O", 0.1257, 0.6353, 0.985], ["O", 0.5547, 0.569, 0.8706], ["Ta", 0.9416, 0.5733, 0.6124], ["O", 0.6105, 0.5574, 0.3859], ["O", 0.4615, 0.3269, 0.9146], ["Ta", 0.1878, 0.0979, 0.3125], ["O", 0.1971, 0.6623, 0.3493]]}, "run_times": ["r²SCAN and HSE06 on the channel in our DFT code, 2 runs (3 to 12 atoms): 10 to 58 s each on 16 vCPUs (AMD EPYC).", "melt, quench and vibrations of the glass with PET-MAD, 6 runs (110 atoms): 1,590 to 1,681 s each on 4 vCPUs (AMD EPYC).", "r²SCAN relaxation of the glass in our DFT code, 6 runs (110 atoms): 153 to 321 s each on 16 vCPUs (AMD EPYC, Intel Xeon).", "levels of the glass in our DFT code, once with HSE06 and twice with dielectric-dependent PBE0, 6 runs (110 atoms): 190 to 351 s each on 16 vCPUs (AMD EPYC).", "melt and quench of the film with PET-MAD, 16 runs (140 atoms): 858 to 1,289 s each on 4 vCPUs (Intel Xeon).", "relaxation of the sheet on the film with PET-MAD and D3, 16 runs (176 atoms): 309 to 745 s each on 4 vCPUs (AMD EPYC, Intel Xeon).", "r²SCAN+rVV10 relaxation of the stack in our DFT code, 16 runs (176 atoms): 89 to 219 s each on 16 vCPUs (AMD EPYC, Intel Xeon)."]}